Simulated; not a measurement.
{"subject": "Diffusion of one Ir adatom on Ir(110)-(1×2), with missing rows", "substrate": "The cell has Ir₁₀₄ and one adatom, in 10.84 × 15.34 Å at 90°, and is 23.6 Å high. It was cut from the fcc crystal (a = 3.834 Å in r²SCAN+rVV10), with close-packed rows along x, and its lowest 48 atoms are held. The clean slab was relaxed in each semilocal method, also from one random shake, which found nothing lower by over 0.02 eV. No other reconstruction was tried, whatever the real face does.", "method": {"r²SCAN+rVV10": "Plane-wave PAW in the DFT code, with a cutoff of 570 eV (the middle of a smooth one), 3 × 2 k-points shifted off Γ, Gaussian smearing of 0.15 eV extrapolated to zero, and a dipole correction. Spin is collinear, with a free moment. Each site and saddle is converged to 0.03 eV/Å on DFT's own forces, and each saddle's DFT curvature along its path is negative or nearly zero, unless a doubt says otherwise. Forces had an SCF tolerance of 1e-6 eV an atom, which is looser than the default. Each energy had the default, and the program's search for lower electronic states.", "PBEsol": "Converged in the same way at its own lattice constant (-0.1%), with a cutoff of 420 eV. Its points began at r²SCAN+rVV10's, and it had no search of its own for other sites or paths.", "RPBE": "Converged in the same way at its own lattice constant (+1.4%), with a cutoff of 420 eV. Its points began at r²SCAN+rVV10's, and it had no search of its own for other sites or paths.", "search": "The learned potential PET-MAD-S v1.6.0, corrected to this case's 21 r²SCAN+rVV10 points, proposed the structures. From 10 unlike places it found 4 sites and traced 6 paths between sites. Exchange with the surface's atoms isn't covered. Every energy here is DFT's, but which sites a saddle joins, and the stability of each point in other directions, rest on that corrected potential.", "left_out": "The energies have no zero-point or thermal part, and no spin–orbit coupling. The cell is neutral, and the surface has no defects but those named."}, "known_errors": ["Against 87 measured barriers on flat faces, mostly of metals, r²SCAN+rVV10's median error is 26% (0.08 eV), more often too high than too low, which misses our mark of 20%. Between cases that share an adatom or a substrate and differ by over 0.1 eV, it has the right order in 169 of 186 pairs, with a mean error of 47% of the mean difference. The measurements have errors too, and those of different laboratories sometimes differ severalfold. On the 67 that all three have, the median errors are 25% in r²SCAN+rVV10, 26% in PBEsol and 19% in RPBE.", "Against 26 measured adsorption energies of metal atoms, nearly all on metals, r²SCAN+rVV10's median error is 26% (0.53 eV; always guessing the measured median gives 15%), and it binds too strongly in 21. That misses our mark of 10%.", "A harder search from other starts, begun on another potential, was made for 24 random cases of this sort. It changed none of 31 barriers by over 0.03 eV, and 2 more had a value in only one of the searches. Rearranged structures are only met by chance, and it met one over 0.1 eV below the usual search's lowest in 1 of those cases. In one its lowest site was 1.6 eV (20%) higher.", "In 15 random cases on flat metals, two more layers with a finer k-mesh and more vacuum changed barriers by a mean of 0.01 eV (2% of their mean size) and at most 0.03 eV, and adsorption energies by a mean of 0.04 eV (1% or less of their mean size) and at most 0.14 eV. In 1 case the larger cell gave no barrier. In one more the two cells' lowest sites were unlike structures, 2.8 eV apart.", "In 11 random cases on flat metals, a wider cell changed barriers by a mean of 0.01 eV (3% of their mean size) and at most 0.07 eV, and adsorption energies by a mean of 0.04 eV (1% of their mean size) and at most 0.11 eV. In one more the two cells' lowest sites were unlike structures, 1.1 eV apart."], "meanings": "An adsorption energy is from the clean slab and the free atom, and is negative where the atom binds. A barrier for hopping is the highest saddle on the lowest route that was found from the adatom's lowest site to a copy of it, less that site's energy. A structure counts as rearranged, and not as a site, if an atom of the slab has left its place, or if the adatom lies over 2 Å below where it would touch the slab from above (by covalent radii).", "energies_eV": {"barrier for hopping, in the easiest direction": {"r²SCAN+rVV10": 1.306, "PBEsol": 1.337, "RPBE": 1.159}, "barrier for hopping, in any other direction": {"r²SCAN+rVV10": 1.517, "PBEsol": 1.606, "RPBE": 1.248}, "adsorption energy": {"r²SCAN+rVV10": -6.811, "PBEsol": -7.578, "RPBE": -5.829}}, "agreement_between_methods": ["The barrier for hopping spans 0.178 eV among these 3 methods, or 14% of their mean size.", "The adsorption energy spans 1.749 eV among these 3 methods, or 26% of their mean size.", "They agree on the sign of each energy that more than one of them gives."], "rates_per_second": {"about": "At 25, 100, 250 and 400 °C, for crossing one copy of that saddle from the site that its barrier counts from, by transition-state theory with no tunnelling or recrossing. Every method takes r²SCAN+rVV10's prefactors, which treat the adatom alone, on a held slab, as a quantum harmonic oscillator. The prefactors haven't been checked against measurements, and an error of 0.1 eV in a barrier changes a rate 49-fold at 25 °C and 5.6-fold at 400 °C.", "hopping, in the easiest direction": {"prefactor": "1.3e12, 1.3e12, 1.3e12, 1.3e12 (from vibrations of 1.5, 3.0 and 4.7 THz at the site, and 3.5 and 4.5 THz across the saddle)", "r²SCAN+rVV10": "1.1e-10, 3.0e-6, 3.4e-1, 2.2e2", "PBEsol": "3.3e-11, 1.1e-6, 1.7e-1, 1.3e2", "RPBE": "3.3e-8, 2.9e-4, 8.9e0, 2.7e3", "fastest_over_slowest": "1.0e3, 2.5e2, 52, 22"}, "hopping, in any other direction": {"prefactor": "1.3e12, 1.3e12, 1.3e12, 1.3e12 (assumed to be that for hopping in the easiest direction, so these rates may be tenfold off or more)", "r²SCAN+rVV10": "2.9e-14, 4.2e-9, 3.1e-3, 5.7e0", "PBEsol": "9.2e-16, 2.6e-10, 4.4e-4, 1.2e0", "RPBE": "1.0e-9, 1.8e-5, 1.2e0, 5.9e2", "fastest_over_slowest": "1.1e6, 6.8e4, 2.8e3, 4.8e2"}}, "routes_in_r²SCAN+rVV10": {"barrier for hopping, in the easiest direction": "The route runs along the close-packed rows. On the corrected potential the route has 1 move, of 2.7 Å, and advances by (-2.7, 0.0) Å.", "barrier for hopping, in any other direction": "The route runs across the close-packed rows. On the corrected potential the route has 6 moves, of 1.7, 1.7, 1.7, 1.5, 1.7 and 1.7 Å, and advances by (0.0, 7.7) Å."}, "sites_and_saddles_in_r²SCAN+rVV10": {"lowest site": {"nearest_neighbours_A": "1 Ir at 2.55, 4 Ir at 2.59", "height_over_the_clean_slab's_outermost_atom_A": -0.02, "most_displaced_atom_of_the_slab": "Ir, by 0.10 Å", "adatom's_Bader_charge_e": -0.04, "adatom's_Hirshfeld_moment_muB": -0.33, "change_in_the_work_function_eV": -0.06, "atoms_around_the_adatom_A": "Ir 0.00 0.00 0.00; Ir 0.00 0.00 -2.55; Ir 1.38 -1.88 -1.13; Ir 1.38 1.88 -1.13; Ir -1.38 1.88 -1.13; Ir -1.38 -1.88 -1.13; Ir 2.73 0.00 -2.49; Ir -2.73 0.00 -2.49; Ir 0.00 -3.82 0.04; Ir 0.00 3.82 0.04"}, "saddle of the hop in the easiest direction": {"energy_over_the_lowest_site_eV": 1.306, "nearest_neighbours_A": "2 Ir at 2.39, 2 Ir at 2.86", "height_over_the_clean_slab's_outermost_atom_A": 0.04, "most_displaced_atom_of_the_slab": "Ir, by 0.09 Å", "adatom's_Bader_charge_e": -0.01, "adatom's_Hirshfeld_moment_muB": 0.42, "cell's_moment_muB": 0.74, "change_in_the_work_function_eV": -0.07, "adatom's_rough_share_of_the_motion_along_the_path": 0.96, "atoms_around_the_adatom_A": "Ir 0.00 0.00 0.00; Ir 0.00 -2.03 -1.26; Ir 0.00 2.03 -1.26; Ir 1.36 0.00 -2.52; Ir -1.36 0.00 -2.52; Ir 2.73 -1.96 -1.25; Ir -2.73 1.96 -1.25; Ir 2.73 1.96 -1.25; Ir -2.73 -1.96 -1.25; Ir 1.38 -3.87 -0.03; Ir 1.38 3.87 -0.03; Ir -1.38 -3.87 -0.03; Ir -1.38 3.87 -0.03"}, "saddle of the hop in another direction": {"energy_over_the_lowest_site_eV": 1.517, "nearest_neighbours_A": "2 Ir at 2.33", "height_over_the_clean_slab's_outermost_atom_A": 1.85, "most_displaced_atom_of_the_slab": "Ir, by 0.18 Å", "adatom's_Bader_charge_e": -0.13, "adatom's_Hirshfeld_moment_muB": 0.49, "cell's_moment_muB": 0.83, "change_in_the_work_function_eV": -0.25, "adatom's_rough_share_of_the_motion_along_the_path": 0.99, "atoms_around_the_adatom_A": "Ir 0.00 0.00 0.00; Ir -1.52 0.00 -1.77; Ir 1.52 0.00 -1.77; Ir 0.00 -1.88 -3.08; Ir 0.00 1.88 -3.08; Ir 4.09 0.00 -1.86; Ir -4.09 0.00 -1.86; Ir -2.72 -1.90 -3.07; Ir 2.72 -1.90 -3.07; Ir -2.72 1.90 -3.07; Ir 2.72 1.90 -3.07"}}, "clean_surface": {"work_function_eV": {"r²SCAN+rVV10": 5.29, "PBEsol": 5.29, "RPBE": 5.05}, "top_layer's_d_band_centre_from_the_Fermi_level_eV": {"r²SCAN+rVV10": {"Ir": -2.12}}}, "free_atom": {"moment_muB": {"r²SCAN+rVV10": 3.0, "PBEsol": 3.0, "RPBE": 3.0}}, "run_times": ["r²SCAN+rVV10 relaxation of a bulk metal in the DFT code (1 atoms): 12 s on 8 vCPUs (AMD EPYC).", "r²SCAN+rVV10 relaxation of a clean slab (104 atoms): 1,528 s on 16 vCPUs (AMD EPYC).", "search for sites and paths on the learned potential PET-MAD-S v1.6.0 (105 atoms): 229 s on 8 vCPUs (AMD EPYC).", "r²SCAN+rVV10 single points that steer the search in the DFT code, 5 runs (105 atoms): 294 to 1,166 s each on 16 vCPUs (AMD EPYC).", "search for sites and paths on the learned potential PET-MAD-S v1.6.0, corrected to the DFT points so far, 3 runs (105 atoms): 176 to 372 s each on 8 vCPUs (AMD EPYC, Intel Xeon).", "r²SCAN+rVV10 points that settle a minimum, and its search for lower states, in the DFT code (105 atoms): 1,878 s on 16 vCPUs (AMD EPYC).", "r²SCAN+rVV10 points that settle a saddle, and its search for lower states, in the DFT code, 3 runs (105 atoms): 85 to 101 s each on one H100.", "r²SCAN+rVV10 points that settle a minimum, and its search for lower states, in the DFT code (105 atoms): 60 s on one H100.", "r²SCAN+rVV10 single point of a clean slab, with the search for lower states, in the DFT code (104 atoms): 1,572 s on 16 vCPUs (AMD EPYC).", "r²SCAN+rVV10 states of a free atom in the DFT code (1 atoms): 242 s on 8 vCPUs (AMD EPYC).", "r²SCAN+rVV10 single points for the adatom's vibrations in the DFT code (105 atoms): 1,768 s on 16 vCPUs (AMD EPYC).", "r²SCAN+rVV10 single points for the adatom's vibrations in the DFT code, 2 runs (105 atoms): 55 to 117 s each on one H100.", "PBEsol relaxation of a bulk metal in the DFT code (1 atoms): 8 s on 8 vCPUs (AMD EPYC).", "PBEsol relaxation of a clean slab, 2 runs (104 atoms): 44 to 338 s each on 16 vCPUs (AMD EPYC).", "PBEsol single point of a clean slab, with the search for lower states, in the DFT code (104 atoms): 314 s on 16 vCPUs (AMD EPYC).", "PBEsol states of a free atom in the DFT code (1 atoms): 30 s on 8 vCPUs (AMD EPYC).", "PBEsol points that settle a minimum, and its search for lower states, in the DFT code (105 atoms): 358 s on 16 vCPUs (AMD EPYC).", "PBEsol points that settle a saddle, and its search for lower states, in the DFT code, 3 runs (105 atoms): 40 to 60 s each on one H100.", "RPBE relaxation of a bulk metal in the DFT code (1 atoms): 9 s on 8 vCPUs (AMD EPYC).", "RPBE relaxation of a clean slab, 2 runs (104 atoms): 49 to 342 s each on 16 vCPUs (AMD EPYC).", "RPBE single point of a clean slab, with the search for lower states, in the DFT code (104 atoms): 446 s on 16 vCPUs (AMD EPYC).", "RPBE states of a free atom in the DFT code (1 atoms): 49 s on 8 vCPUs (AMD EPYC).", "RPBE points that settle a minimum, and its search for lower states, in the DFT code (105 atoms): 599 s on 16 vCPUs (AMD EPYC).", "RPBE points that settle a saddle, and its search for lower states, in the DFT code, 3 runs (105 atoms): 40 to 79 s each on one H100."]}